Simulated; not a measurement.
{"formula": "Zn3GaRhO6", "space_group": "R3m", "property": "effective masses", "method": {"name": "r²SCAN without spin–orbit coupling or phonons, as the bare bands' conductivity masses, averaged over each edge's carriers at 300 K", "program": "The DFT code and BoltzTraP2 26.3.1"}, "notes": ["A carrier's mass is the harmonic mean over directions.", "The distance to the next band is the least at one k-point, among the states within 0.1 eV of the edge.", "Coordinates of k are in the reciprocal axes of the conventional cell.", "The remaining notes are on the crystal's structure and ground state.", "The gap of an oxide of Zn, Cd, In or tetravalent Sn in r²SCAN is often half the real one."], "caution": "Some of these results are doubtful; see the notes after them.", "values": {"electron_mass_mₑ": 0.35, "electron_masses_by_direction_mₑ": {"in the ab plane": 0.32, "along c": 0.43}, "electron_density_of_states_mass_mₑ": 0.34, "effective_density_of_conduction_states_at_300_K_per_cm3": 5e+18, "conduction_bottom_at": "Γ", "distance_to_the_next_conduction_band_eV": 1.25, "hole_mass_mₑ": 7.2, "hole_masses_by_direction_mₑ": {"in the ab plane": 5.2, "along c": 30}, "hole_density_of_states_mass_mₑ": 7.4, "effective_density_of_valence_states_at_300_K_per_cm3": 5e+20, "valence_top_at": "zone-boundary point k = (0, 0, 1.5)", "distance_to_the_next_valence_band_eV": 0.88}, "structure": {"cell": {"a": 3.224, "c": 41.029}, "sites": [["Zn", "3a", 0, 0, 0], ["Zn", "3a", 0, 0, 0.1286], ["Zn", "3a", 0, 0, 0.5258], ["Ga", "3a", 0, 0, 0.3976], ["Rh", "3a", 0, 0, 0.2629], ["O", "3a", 0, 0, 0.0644], ["O", "3a", 0, 0, 0.1766], ["O", "3a", 0, 0, 0.3493], ["O", "3a", 0, 0, 0.4461], ["O", "3a", 0, 0, 0.5735], ["O", "3a", 0, 0, 0.9524]], "relaxed_in": "r²SCAN", "starting_structure": "a calculated one, made by putting other elements into a structure from the Materials Project or the Crystallography Open Database and relaxing it with the learned potential PET-OMat"}, "ground_state": {"method": "r²SCAN", "program": "dft", "energy_above_hull_meV_per_atom": 32, "magnetic_order": "none"}, "notes_on_the_results": {"notes": ["The gap of these bands, 0.85 eV, is well under HSE06's with spin–orbit coupling, 2.31, but HSE06 can overstate the gaps of such compounds, so either may be the nearer."], "on_the_method": {"known_error": "We have no test on bands as narrow as its holes', whose masses depend strongly on the functional, and whose real carriers often hop as small polarons."}}, "run_times": {"this_property": ["r²SCAN single point with band energies, 4 runs (11 atoms, 200 k-points): from 15 s (bands at 52 k-points) to 26 s (bands at 54 k-points) on 4 vCPUs (AMD EPYC), summing to 85 s.", "r²SCAN single point with band energies, 2 runs (11 atoms, 200 k-points, bands at 320 k-points): 12 to 13 s each on 16 vCPUs (AMD EPYC).", "BoltzTraP2, band interpolation and Boltzmann transport (11 atoms, 2 bands, 274 irreducible k-points): 14 s on 4 vCPUs (AMD EPYC).", "Together these used 13 vCPU-minutes."]}}